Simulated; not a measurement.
{"formula": "CdZn2S3", "space_group": "Cc", "property": "point defect", "of": {"defect": "S on Cd's site"}, "method": {"name": "r²SCAN supercell at one k-point, searched from several starting structures in PBEsol, corrected for its size, and set against HSE06's band edges", "program": "VASP 6.6.1, with our DFT code for the band edges and the permittivity, and pydefect 0.10.1 for the correction", "known_error": "This sort of defect wasn't checked systematically, but donors' levels deeper than 0.1 eV were 0.4 eV from measured ones on average, and anion vacancies' 0.6 eV; formation energies were 0.5 eV off for Schottky and Frenkel pairs, nearly all in halides, and a like calculation of neutral oxygen vacancies was 0.8 eV off."}, "notes": ["Charges from +4 to −2 were calculated, in a supercell of 48 atoms whose images lie 10.3 Å apart. There, at one mean-value k-point, away from Γ, VASP relaxed 27 defect structures with PBEsol, and then, with r²SCAN, the best at each charge that the defect held. A relaxation stops, often at its first step in the second functional, once it is predicted to gain under 4 meV more in the first or 8 meV in the second, and that gain is counted. One that runs out of steps may have up to 50 meV left. The size correction (after Kumagai and Oba) uses a static permittivity of 8.8 to 8.9 by axis.", "The remaining notes are on the crystal's structure and ground state.", "The gap in r²SCAN is typically 20 to 30% too narrow, by our tests."], "caution": "Some of these results are doubtful; see the notes after them.", "values": {"host_band_gap_eV": 2.82, "stable_charges": [2, 1, 0, -1, -2], "transition_levels": [{"charges": "+2/+1", "above_valence_band_eV": 0.1, "below_conduction_band_eV": 2.72}, {"charges": "+1/0", "above_valence_band_eV": 0.79, "below_conduction_band_eV": 2.03}, {"charges": "0/-1", "above_valence_band_eV": 1.84, "below_conduction_band_eV": 0.97}, {"charges": "-1/-2", "above_valence_band_eV": 2.09, "below_conduction_band_eV": 0.73}], "formation_energy_with_fermi_level_at_valence_band_top_eV": {"+2": 1.32, "+1": 1.42, "0": 2.21, "-1": 4.05, "-2": 6.14}, "formation_energy_with_fermi_level_in_mid_gap_eV": 2.21, "growth_for_these_energies": {"favours_the_defect": "most", "chemical_potentials_from_elements_at_0_K_eV": {"S": 0.0, "Cd": -1.62}, "in_equilibrium_with": ["the phases into which the crystal would decompose, in its place", "elemental S", "solid CdS from the Materials Project"]}, "opposite_growth": {"chemical_potentials_from_elements_at_0_K_eV": {"S": -1.62, "Cd": 0.0}, "in_equilibrium_with": ["the phases into which the crystal would decompose, in its place", "elemental Cd", "solid CdS from the Materials Project"], "adds_to_formation_energy_eV": 3.24}, "unpaired_electrons": {"+2": 0, "+1": 1, "0": 0, "-1": 1, "-2": 0}, "capture_of_a_carrier": {"charge_before": -1, "captures": "hole", "zero_phonon_line_eV": 1.84, "relaxation_energy_eV": 0.89, "mean_phonon_energy_meV": 16, "huang_rhys_factor": 57.0, "classical_barrier_to_nonradiative_capture_eV": 0.26, "emission_peak_if_radiative_eV": 0.96, "emission_width_at_300_K_eV": 0.51}}, "structure": {"cell": {"a": 6.787, "b": 11.804, "c": 6.76, "beta": 109.08}, "sites": [["Cd", "4a", 0, 0.0869, 0], ["Zn", "4a", 0.0004, 0.417, 0.0028], ["Zn", "4a", 0.0017, 0.2547, 0.5038], ["S", "4a", 0.1053, 0.4185, 0.3696], ["S", "4a", 0.1357, 0.2625, 0.8717], ["S", "4a", 0.1386, 0.0947, 0.3946]], "relaxed_in": "r²SCAN", "starting_structure": "a calculated one from the Alexandria database"}, "ground_state": {"method": "r²SCAN", "program": "our DFT code", "energy_above_hull_meV_per_atom": 10, "magnetic_order": "none"}, "notes_on_the_results": {"notes": ["Aligned by the mean electrostatic potential, HSE06's valence-band top lies 0.44 eV below r²SCAN's, and its conduction-band bottom 0.20 eV above r²SCAN's, whose gap is 2.19 eV with the supercell's settings. Unless it is said below, a deep level stays put while those edges move, so its depth changes by that edge's shift.", "At a charge of +2, it has 3 S at 2.07 to 2.72 Å, where Cd had 4 S at 2.53 Å (of which 1 S is now 2.73 Å away). At a charge of +1, with one unpaired electron and 76% of the atoms' spin on three S, it has 2 S at 2.10 Å, where Cd had 4 S at 2.53 Å (of which 2 S are now 2.93 to 2.99 Å away), and lies 0.5 Å off the site. At a charge of 0, it has 3 S at 2.16 to 2.69 Å, where Cd had 4 S at 2.53 Å (of which 1 S is now 3.30 Å away), and lies 0.8 Å off the site. At a charge of −1, with one unpaired electron and 57% of the atoms' spin on one S, it has 1 S at 2.08 Å, where Cd had 4 S at 2.53 Å (of which 3 S are now 2.84 to 3.31 Å away), and lies 1.0 Å off the site. At a charge of −2, it has 1 S at 2.07 Å and 1 Zn at 2.28 Å, where Cd had 4 S at 2.53 Å (of which 3 S are now 3.11 to 3.65 Å away), and lies 1.7 Å off the site, and one S atom has moved 0.9 Å away from the defect's site.", "These energies put the crystal 10 meV per atom above its competing phases of other formulas, which is within the functional's error, so it is taken as level with them, which narrows the chemical potentials' range or fixes them.", "At a charge of −1 the defect can capture a hole from the valence-band top, which frees 1.84 eV. The atoms then move, by 9.2 amu^½ Å in mass-weighted distance, and give 0.89 eV to phonons, so the emission peaks at 0.96 eV. Of that relaxation, 0.11 eV is the correction for the cell's size, mostly for the ions' polarisation beyond it. The motion and its forces are only those within the cell. By the forces that set off that motion, the phonons' mean energy is 16 meV, and so the Huang–Rhys factor is 57. That makes the band 0.28 eV wide at half its height in the cold, and 0.51 eV at 300 K. The two states' parabolas cross 0.26 eV up, which is the classical barrier to capture without light. Any error in HSE06's gap passes into these energies. Stiff modes rule the phonons' mean energy, so the Huang–Rhys factor is a lower bound. In our tests in GaN, this method's emission peaks were 0.15 to 0.9 eV too low.", "That near the valence-band top, and at so high a charge, (+2/+1) may not lie in the gap at all, given the error of the correction for the cell's size.", "The level (+2/+1) lies inside r²SCAN's own valence band, and would leave the gap if it moved with that edge to HSE06's. Only the nearest neighbours are listed, so longer bonds may be left out. HSE06 often makes so wide a gap too narrow, by a few tenths of an eV or, in the widest, by over 2 eV, so levels may lie further from one edge or both than is given, and one just inside the true gap may be missed. The edges' error also passes into the formation energies of charged states, and of those with a shallow or localised carrier."]}, "run_times": {"this_property": ["Our DFT code, r²SCAN single point (12 atoms, 36 k-points): 7 s on 4 vCPUs (AMD EPYC 9R45).", "Our DFT code, HSE06 single point (12 atoms, 36 k-points): 59 s on 16 vCPUs (AMD EPYC).", "Our DFT code, r²SCAN single point with band energies (12 atoms, 80 k-points, bands at 4 k-points): 21 s on 4 vCPUs (AMD EPYC).", "Our DFT code, r²SCAN DFPT Γ-point phonons, permittivity and Born charges with their ground state (12 atoms, 4×4×4 k-mesh, further k-points of its own for the field's response): 87 s on 16 vCPUs (AMD EPYC).", "pydefect, finite-size charge corrections, 26 runs: 2 to 3 s each on 4 vCPUs, summing to 61 s.", "Its runs, timed or not, include those on the perfect crystal, and any on an element, but not those behind its hull of competing phases."]}}